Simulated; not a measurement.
{"formula": "Na2H2P2O7", "space_group": "Fddd", "property": "spin–orbit splittings at the band edges", "method": {"name": "r²SCAN with spin–orbit coupling", "program": "dft", "known_error": "In our tests on 11 semiconductors with no atom heavier than tellurium, r²SCAN's split-off energies were typically 5% under the measured ones (in Carrier and Wei, arXiv:cond-mat/0403409), while its gaps are usually too narrow, and its spin splittings have had only one test against measurement (Sakano et al., arXiv:1205.3005)."}, "notes": ["The bands, and so the gap, were made self-consistent with spin–orbit coupling, with no atom moved.", "The crystal has an inversion, which with time reversal keeps every level twofold, so no band's spins are split.", "Coordinates of k are in the reciprocal axes of the conventional cell.", "The remaining notes are on the crystal's structure and ground state.", "The gap in r²SCAN is typically 20 to 30% too narrow, by our tests."], "values": {"r²SCAN_gap_without_the_coupling_eV": 6.03, "r²SCAN_gap_with_the_coupling_eV": 6.03, "valence_top_at": "near k = (0.54, 0.04, 0.04)", "conduction_bottom_at": "Γ", "valence_spin_splitting_meV": 0, "valence_spin_splitting_coefficient_α_eV_Å": 0, "conduction_spin_splitting_meV": 0, "conduction_spin_splitting_coefficient_α_eV_Å": 0}, "structure": {"origin_choice": 2, "cell": {"a": 6.839, "b": 12.273, "c": 27.235}, "sites": [["Na", "32h", 0.0253, 0.2668, 0.4235], ["H", "16f", 0.125, 0.4465, 0.125], ["H", "16g", 0.125, 0.125, 0.5084], ["P", "32h", 0.0328, 0.018, 0.302], ["O", "16g", 0.125, 0.125, 0.2776], ["O", "32h", 0.0288, 0.0442, 0.7439], ["O", "32h", 0.0674, 0.2867, 0.3339], ["O", "32h", 0.101, 0.3047, 0.6685]], "relaxed_in": "r²SCAN", "starting_structure": "a measured one from the Crystallography Open Database"}, "ground_state": {"method": "r²SCAN", "program": "dft", "energy_above_hull_meV_per_atom": 0, "magnetic_order": "none"}, "notes_on_the_results": {"notes": ["Without the coupling, neither edge is a threefold level that lies clear of the other bands, so no split-off energy is given."]}, "run_times": {"this_property": ["r²SCAN+SOC single point with band energies (52 atoms, 20 k-points, with a search for the band edges over many further k-points): 35 s on 16 vCPUs (AMD EPYC)."]}}